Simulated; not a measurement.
{"formula": "SrTiO3", "space_group": "P4mm", "property": "second-order optical susceptibility", "method": {"name": "r²SCAN perturbation theory to third order, for the electrons at low frequency with the ions held", "program": "The DFT code, with our own scripts for the figures over directions", "known_error": "In our tests on 17 crystals with gaps over 1.5 eV in r²SCAN, a main entry was typically 15% from the one measured with infrared light and at worst 3 times it, in NaNO₂, and small entries were far rougher."}, "notes": ["The response has local fields but no excitons, and keeps r²SCAN's own gap, which is about 2.3 eV on its k-mesh, though a mesh can miss the band edges.", "d is half of χ⁽²⁾, in Voigt's notation with x, y and z along a, b and c. Symmetry, and Kleinman's at low frequency, gives the entries that aren't listed, and all change sign in the inverted crystal.", "A powder's d is Kurtz and Perry's root mean square over orientations, which ignores phase matching. The largest d is a size, without its sign.", "Miller's ratio is the powder's d over the cube of the mean linear susceptibility.", "The remaining notes are on the crystal's structure and ground state.", "The gap in r²SCAN is typically 20 to 30% too narrow, by our tests."], "caution": "Some of these results are doubtful; see the notes after them.", "values": {"powder_d_pm_per_V": 7.23, "largest_d_with_pump_and_harmonic_polarised_alike_pm_per_V": 11.8, "light_polarised_for_that_d": "along c", "d_pm_per_V": {"d33": 11.8, "d31": 4.01}, "refractive_indices_for_light_polarised": {"across c": 2.364, "along c": 2.327}, "miller_ratio_pm_per_V": 0.078}, "measured": ["Measured on SrTiO3 (Pm-3m): refractive index 2.49.", "Measured on SrTiO3 (Pm-3m): refractive index 2.41 (visible light).", "Measured on SrTiO3 (cubic perovskite, Pm-3m): refractive index 2.38 (single crystal, n0).", "Measured on SrTiO3 (Pm-3m): refractive index 2.409 (single crystal, at 589 nm, Verneuil boule).", "Measured on SrTiO3 (Pm-3m): refractive index 2.49 (average index).", "Measured on SrTiO3 (Pm-3m): refractive index 2.3853 (at 640 nm)."], "structure": {"cell": {"a": 3.904, "c": 3.922}, "sites": [["Sr", "1a", 0, 0, 0], ["Ti", "1b", 0.5, 0.5, 0.4965], ["O", "1b", 0.5, 0.5, 0.0161], ["O", "2c", 0.5, 0, 0.516]], "relaxed_in": "r²SCAN", "starting_structure": "a calculated one from the Open Quantum Materials Database"}, "ground_state": {"method": "r²SCAN", "program": "dft", "energy_above_hull_meV_per_atom": 0, "magnetic_order": "none"}, "notes_on_the_results": {"notes": ["A polar vibration, at 51i cm⁻¹, is too near zero to tell whether the crystal would distort."]}, "run_times": {"this_property": ["r²SCAN DFPT Raman tensors and χ⁽²⁾ with their ground state (5 atoms, 6×6×6 k-mesh, further k-points of its own for the field's response): 27 s on 16 vCPUs (AMD EPYC)."]}}